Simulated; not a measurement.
{"formula": "La3AuGa2", "space_group": "P4/mmm", "property": "electric field gradients and quadrupole couplings", "method": {"name": "r²SCAN", "program": "dft", "known_error": "These runs use's own PAW data, which differ from the ground state's."}, "notes": ["The gradients are for atoms at rest. Vzz is the tensor's principal value of largest size. A coupling is the size of eQVzz/h, for the isotope's tabulated quadrupole moment Q (Stone, IAEA, INDC(NDS)-0833, 2021). A site's number counts its element's sites in the structure's order.", "Spin–orbit coupling is left out, which can move the gradients at and beside Au. In our tests it moved some heavy elements' by next to nothing, and Bi's in Bi₂Se₃ by over half."], "caution": "Some of these results are doubtful; see the notes after them.", "values": {"sites": {"La1": {"Vzz_1e21_V_per_m2": -5.05, "asymmetry": 0.0, "isotope": "139La", "quadrupole_coupling_size_MHz": 25.2, "highest_NQR_line_MHz": 5.39}, "La2": {"Vzz_1e21_V_per_m2": -2.77, "asymmetry": 0.0, "isotope": "139La", "quadrupole_coupling_size_MHz": 13.8, "highest_NQR_line_MHz": 2.96}, "Au": {"Vzz_1e21_V_per_m2": -2.27, "asymmetry": 0.0, "Vzz_axis": "along c", "isotope": "197Au", "quadrupole_coupling_size_MHz": 30.0, "highest_NQR_line_MHz": 15.0}, "Ga": {"Vzz_1e21_V_per_m2": -3.62, "asymmetry": 0.0, "isotope": "69Ga", "quadrupole_coupling_size_MHz": 15.0, "highest_NQR_line_MHz": 7.48}}}, "structure": {"cell": {"a": 3.711, "c": 11.704}, "sites": [["La", "1a", 0, 0, 0], ["La", "2g", 0, 0, 0.3331], ["Au", "1d", 0.5, 0.5, 0.5], ["Ga", "2h", 0.5, 0.5, 0.1698]], "relaxed_in": "r²SCAN", "starting_structure": "a calculated one from the Alexandria database"}, "ground_state": {"method": "r²SCAN", "program": "dft", "energy_above_hull_meV_per_atom": 78, "magnetic_order": "none"}, "notes_on_the_results": {"notes": ["At Au, a coarser mesh of k-points changes the gradient by 11%.", "By Löwdin's projections in the DFT code, Au's d orbitals hold 9.61 electrons, and dxy + dx²−y² − (dxz + dyz)/2 − dz² is −0.01, with z along the axis of Vzz. These counts move charge from anions to cations, so they compare only between sites with like neighbours, and to about 0.03 electron. A positive imbalance makes Vzz more positive, but uneven p orbitals, which aren't counted, often outweigh it.", "The gradient at Au is less sure than the known error says. Those of linear gold(I) were 11 to 38% too small, and those of square-planar gold(III) up to 1.9 mm/s off, most of all where the measured one is near zero.", "At La1, La2 and Ga, a coarser mesh of k-points may change the gradient by up to a quarter, or by 0.04 × 10²¹ V/m² where it is small."]}, "run_times": {"this_property": ["r²SCAN single point with electric field gradients (6 atoms, 2,420 k-points): 48 s on 4 vCPUs (Intel Xeon).", "r²SCAN single point with electric field gradients on a coarser k-mesh as a check (6 atoms, 1,152 k-points): 45 s on 4 vCPUs (Intel Xeon).", "r²SCAN single point (6 atoms, 588 k-points): 16 s on 4 vCPUs (AMD EPYC).", "Together these used 7.3 vCPU-minutes."]}}